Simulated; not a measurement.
{"formula": "Ho5Ir4Si10", "space_group": "P4/mbm", "property": "relaxed structure and formation energy", "method": {"name": "r²SCAN", "program": "our DFT code", "known_error": "On compounds of trivalent lanthanides with 4f in the core in our tests, it missed measured volumes by 1.5% and five formation enthalpies by 0.1 eV per atom on average. Its competing phases and elements may have used any of our builds. Put on one zero, their energies agreed within 0.13 meV per atom in nine of ten, but about one magnetic run in fifty ended in another state."}, "notes": ["A learned potential took the relaxation's first steps, and DFT finished it. No distortion of lower symmetry was looked for, except any that an order of spins or orbitals brings, so the crystal may be unstable against one.", "The values with spin–orbit coupling rest on a further run, with no atom moved. All the others leave it out. The coupling's change in the states at the Fermi level is from a coarse mesh of k-points, which in our tests left it up to 0.06 per eV per atom off.", "The hull is built from a list of measured and predicted phases of these elements, in the same method. Most of those were relaxed by a learned potential and then loosely by DFT, which in a few left the potential's cell as it was.", "The states at the Fermi level are averaged over about 0.1 eV.", "A label such as Ho1 counts that element's sites, in the structure's order.", "The formation energy is relative to hcp Ho (taken without spin, though weak 5d moments would lower that metal by about 20 meV per atom in r²SCAN with 4f frozen), fcc Ir and diamond Si.", "Our list of phases has no other structure of this formula, so none was compared.", "Ho is calculated as trivalent, with its 4f electrons held in the core, so their moment and levels are left out. Its PAW file is pslibrary's, regenerated with an added f projector that was set by agreement with VASP.", "Holding 4f in the core leaves false steps in formation energy from one lanthanide to the next. The energy above the hull mostly cancels these steps. A frozen 4f shell overstates the lanthanides' contraction.", "Its values with spin–orbit coupling are our DFT code's without it, plus the changes that VASP finds in r²SCAN, since our DFT code can't add it with our PAW files that hold 4f electrons in the core."], "structure": {"cell": {"a": 12.573, "c": 4.233}, "sites": [["Ho", "2a", 0, 0, 0], ["Ho", "4h", 0.1145, 0.6145, 0.5], ["Ho", "4h", 0.325, 0.825, 0.5], ["Ir", "8i", 0.0199, 0.2446, 0], ["Si", "4g", 0.4335, 0.9335, 0], ["Si", "8i", 0.1639, 0.7986, 0], ["Si", "8j", 0.0023, 0.157, 0.5]], "relaxed_in": "r²SCAN", "before_relaxation": {"source": "a calculated one from the Materials Project", "space_group": "P4/mbm", "cell": {"a": 12.618, "c": 4.26}, "sites": [["Ho", "2a", 0, 0, 0], ["Ho", "4h", 0.1161, 0.6161, 0.5], ["Ho", "4h", 0.3245, 0.8245, 0.5], ["Ir", "8i", 0.0204, 0.2457, 0], ["Si", "4g", 0.4343, 0.9343, 0], ["Si", "8i", 0.1638, 0.7993, 0], ["Si", "8j", 0.0035, 0.1565, 0.5]]}}, "values": {"formation_energy_eV_per_atom": -0.959, "energy_above_hull_meV_per_atom": 20, "band_gap_eV": 0.0, "states_at_fermi_level_per_eV_per_atom": 0.35, "unenhanced_sommerfeld_coefficient_mJ_per_K2_per_mol_of_atoms": 0.82, "density_g_per_cm3": 9.3, "volume_Å3_per_atom": 17.61, "magnetic_order_without_4f_moments": "none", "formation_energy_with_spin_orbit_eV_per_atom": -0.95, "band_gap_with_spin_orbit_eV": 0.0, "states_at_fermi_level_with_spin_orbit_per_eV_per_atom": 0.36, "dimensions_of_bonding": 3, "is_polar": false, "nearest_neighbours_Å": {"Si–Si": 2.36, "Ir–Si": 2.37, "Ho–Si": 2.86}, "neighbours": {"Ho1": "12 Si (8 at 2.89 and 4 at 3.27 Å) and 4 Ir at 3.09 Å", "Ho2": "10 Si (4 at 3.17, 4 at 3.20 and 2 at 3.23 Å), 4 Ir at 3.24 Å and 3 Ho (2 at 3.72 and 1 at 3.74 Å)", "Ho3": "8 Si (2 at 2.86, 4 at 2.95 and 2 at 3.03 Å), 4 Ir at 3.05 Å and 3 Ho (2 at 3.72 and 1 at 3.74 Å)", "Ir": "5 Si at 2.37 to 2.50 Å and 5 Ho (2 at 3.05, 1 at 3.09 and 2 at 3.24 Å)", "Si1": "1 Si at 2.36 Å, 2 Ir at 2.45 Å and 6 Ho (2 at 2.86 and 4 at 3.17 Å)", "Si2": "2 Ir at 2.37 and 2.50 Å, 1 Si at 2.39 Å and 5 Ho (2 at 2.95, 2 at 3.20 and 1 at 3.27 Å) [2 more Si at 3.03 Å]", "Si3": "2 Ir at 2.40 Å (124° apart), 4 Si (2 at 2.79 and 2 at 3.03 Å) and 4 Ho (2 at 2.89, 1 at 3.03 and 1 at 3.23 Å)"}, "lowest_mixture_of_other_formulas": [{"formula": "Ho2IrSi3", "space_group": "P6_3/mmc", "share_of_atoms": 0.442, "formation_energy_eV_per_atom": -1.015, "structure_is_by_analogy": true}, {"formula": "Ho2Ir3Si5", "space_group": "Ibam", "share_of_atoms": 0.316, "formation_energy_eV_per_atom": -1.052, "structure_is_by_analogy": true}, {"formula": "Ho5Ir4Si14", "space_group": "P2_1/c", "share_of_atoms": 0.242, "formation_energy_eV_per_atom": -0.818, "structure_is_by_analogy": true}], "energy_above_that_mixture_meV_per_atom": 20}, "notes_on_the_results": {"notes": ["The relaxed crystal is itself among the listed phases, one from the Materials Project, and the Materials Project or the COD lists a sample in its space group.", "No lower state came from starting with parallel or opposed spins."]}, "run_times": {"relaxation_and_ground_state": ["The learned potential PET-OMat, first guess at the structure, which DFT may not use (38 atoms): 16 s on 4 vCPUs (AMD EPYC).", "Our DFT code, r²SCAN single point (38 atoms, 16 k-points, spin-polarised): 46 s on 4 vCPUs (AMD EPYC).", "Our DFT code, r²SCAN single point, 11 runs: from 10 s (38 atoms, 81 k-points, light settings) to 38 s (76 atoms, 24 k-points, spin-polarised, light settings) on 16 vCPUs (AMD EPYC), summing to 4.5 min.", "Our DFT code, r²SCAN relaxation, 2 runs (38 atoms): 23 s (81 k-points, 5 steps) and 30 s (144 k-points, 4 steps) on 16 vCPUs (AMD EPYC).", "Our DFT code, r²SCAN single point with band energies (38 atoms, 80 k-points, bands at 63 k-points): 40 s on 16 vCPUs (AMD EPYC)."]}}